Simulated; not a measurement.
{"formula": "Ba(BF4)2", "space_group": "C2/m", "property": "surface energy and band edges", "of": {"face": "(1 0 0)", "termination": "F, with B at 1.38 Å beneath it as cut"}, "method": {"name": "r²SCAN on a slab, with HSE06 for the band edges that are marked so", "program": "dft", "known_error": "In our tests on ten faces, ionisation energies were on average 0.4 eV off in HSE06 and 0.8 in r²SCAN, and up to 1.1 and 1.7 too low (MgO), and seven faces' affinities 0.3 and 0.4 eV off on average, and up to 0.9 and 1.2; the surface energy is untested."}, "notes": ["The band edges are the crystal's own, and leave out the face's states in the gap.", "The cut isn't flat, but goes round some atoms.", "The cut breaks 8.4 Ba–F (2.69 Å) bonds per nm², for the two new faces together.", "The slab is bare and stoichiometric. A learned potential (PET-OMat) chose its cut and starting positions, from which r²SCAN relaxed it, with its middle held. A reconstruction may have been missed.", "The remaining notes are on the crystal's structure and ground state.", "The gap of a halide in r²SCAN is typically 25 to 35% too narrow, by our tests."], "caution": "Some of these results are doubtful; see the notes after them.", "structure": {"cell": {"a": 12.531, "b": 5.024, "c": 4.746, "beta": 111.95}, "sites": [["Ba", "2a", 0, 0, 0], ["B", "4i", 0.3481, 0, 0.2873], ["F", "4i", 0.2293, 0, 0.1421], ["F", "4i", 0.4004, 0, 0.0686], ["F", "8j", 0.1153, 0.2711, 0.5345]], "relaxed_in": "r²SCAN", "starting_structure": "a measured one from the Crystallography Open Database", "slab": {"atoms": 33, "thickness_A": 17.4, "surface_cell": {"a": 4.75, "b": 5.02, "gamma": 90.0}}}, "values": {"surface_energy_J_per_m2": 0.29, "ionisation_energy_eV": 11.28, "electron_affinity_eV": 2.11, "ionisation_energy_hse06_eV": 12.47, "electron_affinity_hse06_eV": 1.84, "gap_at_face_eV": 8.63, "filled_surface_states_above_valence_top_eV": 0.54, "tensile_surface_stress_averaged_over_directions_N_per_m": 0.6, "outer_atoms_move_out_from_slab_middle_A": {"F": -0.02}}, "ground_state": {"method": "r²SCAN", "program": "dft", "energy_above_hull_meV_per_atom": 0, "magnetic_order": "none"}, "notes_on_the_results": {"notes": ["The gap is wider than any in our tests, so the band edges may be off by more than in those."]}, "run_times": {"this_property": ["The learned potential PET-OMat, first guess at the structure, which DFT may not use (11 atoms): 8 s on 4 vCPUs (AMD EPYC).", "The learned potential PET-OMat, screening and relaxations of candidate slabs, 3 runs (at most 128 atoms): from 80 s (1 face) to 12 min (15 faces) on 16 vCPUs (AMD EPYC), summing to 15 min.", "r²SCAN relaxation in a fixed cell, 6 runs (cell with vacuum): from 18 s (33 atoms, 16 k-points, 6 steps) to 41 s (55 atoms, 9 k-points, 5 steps) on 16 vCPUs (Intel Xeon), summing to 2.9 min.", "r²SCAN single point, 4 runs (cell with vacuum): from 15 s (33 atoms, 9 k-points) to 34 s (55 atoms, 16 k-points) on 16 vCPUs (Intel Xeon), summing to 93 s.", "r²SCAN single point, 8 runs: from 10 s (11 atoms, 63 k-points) to 49 s (33 atoms, 16 k-points, cell with vacuum) on 4 vCPUs (Intel Xeon), summing to 3.2 min.", "r²SCAN single point with band energies, 3 runs (cell with vacuum): from 43 s (55 atoms, 9 k-points, bands at 20 k-points) to 51 s (55 atoms, 16 k-points, bands at 26 k-points) on 16 vCPUs (Intel Xeon), summing to 2.3 min.", "r²SCAN single point with band energies, 2 runs (11 atoms, bands at 1 k-point): 8 s (32 k-points) and 8 s (48 k-points) on 4 vCPUs (Intel Xeon).", "HSE06 single point with band energies (11 atoms, 32 k-points, bands at 1 k-point): 5 s on 16 vCPUs (AMD EPYC).", "HSE06 single point, 3 runs (cell with vacuum): from 25 s (33 atoms, 4 k-points) to 40 s (33 atoms, 9 k-points) on 16 vCPUs (Intel Xeon), summing to 91 s.", "Together these used 6.5 vCPU-hours.", "These runs were for 3 cuts of its faces together."]}}